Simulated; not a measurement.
{"film": "densified amorphous SiO₂", "guest": "Cd", "charge": "0", "method": "Plane-wave PAW DFT in our DFT code, at Γ, in fixed periodic cells with one added atom of the guest. Many starts were proposed by a learned potential, and r²SCAN found every structure here, with a cutoff of 330 eV, coarse grids and a held total spin. Energies are single points at those structures, with a free spin and the program's search for lower electronic states, in r²SCAN, r²SCAN+rVV10 and PBEsol at 570 eV, and in HSE06 and DD-PBE0 at 510 eV. (The cutoffs are smooth, and the program's warnings quote their upper ends, 10% higher.) Another method may prefer another site, spin or path than r²SCAN's. DD-PBE0 is PBE0 with 1/ε∞ of exact exchange, here 0.43. A full shell with a wide gap was tested for a magnetic state only in r²SCAN. There is no spin–orbit coupling, and no thermal or zero-point term. A cell's highest filled and lowest empty Kohn–Sham levels are given where they lie at the guest, shifted for its images, which can put them outside the gap.", "cells": "The film is modelled by 5 periodic cells, with no surface, which were chosen from 12 for a low energy and a wide gap. Each was built from chosen groups, with no dangling bond, by Wooten, Winer and Weaire's bond switching on our own rough springs, at a chosen 2.7 g/cm³, so its chemistry is assumed, and a deposited film has more defects. The learned potential PET-MAD-S 1.6 then relaxed each, with or without a brief anneal, and kept whichever of 40 or more local disturbances lowered it, and r²SCAN+rVV10 relaxed it to zero stress. This record uses 2 of them.", "check_against_measurements": "This film and charge haven't been checked. In the method's main check, which it missed, singly charged ions' barriers in SiO₂ and As₂Se₃ were about a quarter too low. Six looser comparisons were from 56% too low to 31% too high, and four disputed or doubtful measurements were missed by factors of 2 to 9.", "known_errors": "Cells' barriers scatter by a median 21% of their mean. A missed chain leaves a barrier too high, and a missed site too low. Searched twice as hard from another seed, 11 barriers under 2.8 eV moved by a mean of 7% (37% at worst). Higher ones are usually too high: 11 moved by a mean of 12% (39% at worst), mostly downwards. The RPA, at r²SCAN's structures, differed from 113 full shells' barriers by a mean of 4%, and VASP's r²SCAN from 14 barriers by 1%. In cells four times as large, 9 barriers at charge +1 moved by a mean of 1.4%, and 3 other saddles weren't found again. Real films have rarer and deeper traps, and other defects, than a few small cells do.", "film_alone": {"atoms_in_a_cell": {"Si": 40, "O": 80}, "density_g_per_cm3": 2.57, "r²SCAN_permittivity_at_Γ_as_a_median_of_three_cells": {"static": 4.32, "optical": 2.33}, "gap_at_Γ_eV": {"r²SCAN": 6.37, "r²SCAN+rVV10": 6.26, "PBEsol": 5.62, "HSE06": 7.54, "DD-PBE0": 10.23}}, "definitions": "A cell's barrier is the highest top on the lowest chain of hops found that takes the guest from its lowest site to a site at least 10 Å away, and counts from the lowest site. The search, in r²SCAN, pulled the guest from the low sites in many directions, ran elastic bands between some of them, converged the saddles that mattered, and relaxed to both sides of each. The other methods were run only at the first site and r²SCAN's one or two highest tops, so they can miss their own highest. It's that atom's own barrier, with no field and no other defect. The charge is the whole cell's, and the barrier has no correction for its images. The film's strain energy is that of its atoms as they stand, with the guest taken away, over the untouched film. Its lasting change compares the last site with the first, each emptied and relaxed. Two of the film's atoms count as bonded up to 0.33 Å over their covalent radii's sum, unless both are Si, Ge, B or P and they share two or more N, O or C neighbours. A bond is listed as broken or made only if their distance also changes by over 0.5 Å, and a metal's contacts with metals, Si or Ge aren't listed.", "this_charge's_mean_energy_over_the_stablest_at_mid-gap_eV": {"r²SCAN": 0.0, "HSE06": 0.12}, "mean_barrier_eV": {"r²SCAN+rVV10": 2.27, "PBEsol": 1.91, "HSE06": 2.34, "DD-PBE0": 2.45}, "methods_spread_percent_of_r²SCAN's": 24, "methods_agree_on_the_cells'_order": true, "rates": {"about": "log₁₀ of the rate a second of such a move, from each method's mean barrier, with an assumed prefactor of 10¹³ a second, no field, and the film and the charge unchanged. An error of 0.2 eV is 1.5 powers of ten at 400 °C.", "100 °C": {"r²SCAN": -17.8, "r²SCAN+rVV10": -17.7, "PBEsol": -12.8, "HSE06": -18.6, "DD-PBE0": -20.1, "r²SCAN's_slowest_and_fastest_cells": [-21.5, -14.1]}, "400 °C": {"r²SCAN": -4.1, "r²SCAN+rVV10": -4.0, "PBEsol": -1.3, "HSE06": -4.5, "DD-PBE0": -5.3, "r²SCAN's_slowest_and_fastest_cells": [-6.1, -2.0]}}, "by_cell": {"cell 1": {"search": "272 pulls and 21 bands met 41 sites and 21 converged saddles, in 7,243 force calls, of which the last 3,671 gained little or nothing.", "barrier_eV": {"PBEsol": 2.14, "HSE06": 2.6, "DD-PBE0": 2.74}, "r²SCAN": {"lowest_site": {"film's_bonds_changed": "none", "neighbours_Å": "none (the nearest is O at 2.77)", "guest's_Bader_charge_e": 0.18, "cell's_moment_μB": 0, "highest_filled_level": {"over_the_film's_valence_edge_eV": 3.65, "share_on_the_guest": 0.63}, "film's_strain_energy_eV": 0.24, "atoms_within_3.6_Å_of_the_guest_xyz": "O -2.50 -0.84 0.86; O 1.96 1.40 -1.59; O 2.40 -1.69 -0.04; O 0.88 -1.91 2.08; O 1.57 2.51 0.74; O -1.77 -1.96 -1.56; Si -2.92 -1.29 -0.65; O -1.88 1.20 2.44; Si 0.77 2.24 -2.35; O -0.50 1.47 -2.98; Si 2.70 2.10 -0.33; O 0.12 3.24 -1.24; Si 2.05 -2.64 1.21; Si -3.09 0.35 1.80"}, "highest_top": {"distance_from_the_lowest_site_Å": 3.5, "film's_bonds_changed_since_then": "none", "neighbours_Å": "O 2.54, O 2.58, O 2.60, O 2.68, O 2.68", "guest's_Bader_charge_e": 0.24, "cell's_moment_μB": 0, "highest_filled_level": {"over_the_film's_valence_edge_eV": 4.03, "share_on_the_guest": 0.49}, "film's_strain_energy_eV": 1.12, "atoms_within_3.6_Å_of_the_guest_xyz": "O 1.11 -0.80 2.15; O -0.79 -0.11 -2.45; O -1.26 -1.85 1.32; O 1.95 1.57 0.95; O 1.32 1.61 -1.69; O -2.13 1.46 -0.78; Si -2.25 0.17 -1.78; Si -1.78 -2.30 -0.22; Si 1.61 0.75 2.31; Si 2.52 1.49 -0.58; Si 0.12 -2.09 2.15; Si 0.41 0.91 -2.87; O -2.71 -1.12 -0.89; O 3.31 0.09 -0.72; O -0.97 -2.89 -1.53; O 0.50 1.64 3.08"}, "hops": [{"neighbours_at_the_top_Å": "O 2.54, O 2.58, O 2.60, O 2.68, O 2.68", "next_site_eV": 1.09, "neighbours_there_Å": "O 2.52, O 2.69", "guest_moves_Å": 5.3, "film's_largest_move_Å": 0.4, "lesser_sites_passed": 1}, {"top_eV": 1.35, "neighbours_at_the_top_Å": "O 2.54, O 2.68", "next_site_eV": 0.27, "neighbours_there_Å": "none (the nearest is O at 2.74)", "guest_moves_Å": 4.0, "film's_largest_move_Å": 0.4}, {"top_eV": 1.99, "neighbours_at_the_top_Å": "O 2.27, O 2.36, Si 2.46", "next_site_eV": 1.75, "neighbours_there_Å": "O 2.19, Si 2.38, O 2.39, O 2.42", "guest_moves_Å": 3.0, "film's_largest_move_Å": 1.5}], "film's_bonds_changed_at_the_end": {"broken": {"Si–O": 1}}, "lasting_change_in_the_film_eV": 0.0}}, "cell 2": {"search": "137 pulls and 3 bands met 23 sites and 5 converged saddles, in 2,552 force calls, until nothing was left to try.", "barrier_eV": {"r²SCAN+rVV10": 1.99, "PBEsol": 1.68, "HSE06": 2.09, "DD-PBE0": 2.16}, "r²SCAN": {"lowest_site": {"film's_bonds_changed": "none", "neighbours_Å": "none (the nearest is O at 3.11)", "guest's_Bader_charge_e": 0.15, "cell's_moment_μB": 0, "highest_filled_level": {"over_the_film's_valence_edge_eV": 3.23, "share_on_the_guest": 0.71}, "film's_strain_energy_eV": 0.04, "atoms_within_3.6_Å_of_the_guest_xyz": "O -0.10 -2.74 -1.46; O -1.41 2.25 1.69; O 0.53 -0.78 3.05; O 0.59 3.15 0.10; O -3.23 -0.27 -0.03; O 2.64 0.67 2.01; O -0.36 -0.72 -3.33; O 2.58 -0.56 -2.43"}, "highest_top": {"distance_from_the_lowest_site_Å": 7.3, "film's_bonds_changed_since_then": "none", "neighbours_Å": "O 2.46, O 2.61, Si 2.79", "guest's_Bader_charge_e": 0.2, "cell's_moment_μB": 0, "highest_filled_level": {"over_the_film's_valence_edge_eV": 3.51, "share_on_the_guest": 0.55}, "film's_strain_energy_eV": 0.87, "atoms_within_3.6_Å_of_the_guest_xyz": "O -0.48 -2.06 -1.26; O -0.79 2.47 0.27; Si -0.19 2.14 1.78; Si 0.70 -2.70 -0.34; O 1.17 1.37 2.27; O 2.17 -1.96 -0.38; O -0.31 2.10 -2.22; O 0.13 -2.87 1.17; Si -1.52 2.43 -1.18; O 3.08 0.22 0.86; O -2.69 1.30 -1.38; O -1.47 1.51 2.54; Si 2.56 0.57 2.36; Si -1.96 -2.32 -1.86"}, "hops": [{"top_eV": 1.64, "neighbours_at_the_top_Å": "O 2.45, Si 2.64, O 2.68", "next_site_eV": 1.48, "neighbours_there_Å": "O 2.48, O 2.49, Si 2.58", "guest_moves_Å": 3.6, "film's_largest_move_Å": 0.6}, {"top_eV": 1.93, "neighbours_at_the_top_Å": "O 2.34, Si 2.82", "next_site_eV": 0.77, "neighbours_there_Å": "O 2.66", "guest_moves_Å": 3.2, "film's_largest_move_Å": 0.4}, {"neighbours_at_the_top_Å": "O 2.46, O 2.61, Si 2.79", "next_site_eV": 0.65, "neighbours_there_Å": "none (the nearest is O at 2.88)", "guest_moves_Å": 5.0, "film's_largest_move_Å": 0.4}, {"top_eV": 1.37, "neighbours_at_the_top_Å": "O 2.41", "next_site_eV": 1.2, "neighbours_there_Å": "O 2.60", "guest_moves_Å": 3.0, "film's_largest_move_Å": 0.5}], "film's_bonds_changed_at_the_end": "none", "lasting_change_in_the_film_eV": 0.0}}}, "run_times": ["further relaxations at one charge, in r²SCAN at the searches' cutoff, in our DFT code, 2 runs (121 atoms): 49 s each on one H100.", "a stretch of the search for hops, in r²SCAN at the searches' cutoff, in our DFT code, 2 runs (121 atoms): 280 to 767 s each on one H100.", "bands that could complete a lower chain, in r²SCAN at the searches' cutoff, in our DFT code (121 atoms): 15 s on one H100.", "single points in r²SCAN, with the search for lower states, in our DFT code, 5 runs (120 to 121 atoms): 90 to 367 s each on 8 vCPUs (AMD EPYC 9755).", "single points in r²SCAN, then r²SCAN+rVV10, then PBEsol, with the search for lower states, in our DFT code, 5 runs (121 atoms): 64 to 124 s each on 8 vCPUs (AMD EPYC 9755).", "single points in HSE06, then DD-PBE0, with the search for lower states, in our DFT code, 5 runs (121 atoms): 15 to 24 s each on one H100.", "relaxations of the film with the guest taken out, in r²SCAN at the searches' cutoff, in our DFT code, 2 runs (120 atoms): 81 to 105 s each on 4 vCPUs (AMD EPYC 9755)."]}